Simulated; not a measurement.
{"formula": "K2Ba3Cu2Sb2S10", "space_group": "C2/m", "property": "refractive index and optical absorption", "method": {"name": "r²SCAN+rVV10 by independent particles, moved to HSE06's gap, without excitons, local fields, phonons or spin–orbit coupling", "program": "dft", "known_error": "In our tests on 54 crystals with direct gaps over 1.2 eV, it missed the refractive index measured below the gap by 3% on average, while Abbe numbers were about a quarter too high, and absorption near the edge was often only half the measured."}, "notes": ["Local fields, which are strong in a molecule or a molecular ion, would lower the index most along its bonds, and can halve the birefringence. If p, d or f levels of Sb form a band edge, spin–orbit coupling mixes them, which can brighten a weak or forbidden transition, though not one that parity forbids, and can shrink the spread between polarisations.", "The onsets share the error of HSE06's gap. In our tests on 80 compounds of Cu or Ag, HSE06 missed the measured gap by 0.35 eV on average, and was usually too narrow.", "Coordinates of k are in the reciprocal axes of the conventional cell.", "The remaining notes are on the crystal's structure and ground state.", "r²SCAN+rVV10 puts Cu's and Ag's filled d levels too high, so such a compound's gap is typically 0.6 to 1.1 eV too narrow, and can close."], "structure": {"cell": {"a": 15.725, "b": 7.275, "c": 9.195, "beta": 115.26}, "sites": [["K", "4i", 0.2901, 0, 0.0646], ["Ba", "2a", 0, 0, 0], ["Ba", "4i", 0.1668, 0, 0.5083], ["Cu", "4h", 0, 0.2943, 0.5], ["Sb", "4i", 0.4319, 0, 0.7851], ["S", "4i", 0.381, 0, 0.4943], ["S", "8j", 0.066, 0.148, 0.7383], ["S", "8j", 0.172, 0.2542, 0.214]], "relaxed_in": "r²SCAN+rVV10", "starting_structure": "a calculated one from the Open Quantum Materials Database"}, "values": {"refractive_index_at_long_wavelengths": 2.4, "electronic_permittivity": 5.76, "refractive_index_at_589_nm": 2.61, "refractive_index_at_589_nm_by_polarisation": {"nearly perpendicular to the bc plane": 2.44, "at 5° from c": 2.62, "along b": 2.76}, "birefringence_at_long_wavelengths": 0.258, "birefringence_at_589_nm": 0.313, "abbe_number": null, "onset_of_direct_absorption_at_1_per_μm_eV": 2.33, "onset_above_band_gap_eV": 0.09, "onset_of_direct_absorption_at_10_per_μm_eV": 2.75, "direct_absorption_at_589_nm_per_μm": 0, "efficiency_of_an_ideal_solar_cell_0.5_μm_thick_by_direct_absorption_percent": 14.9}, "ground_state": {"method": "r²SCAN+rVV10", "program": "dft", "energy_above_hull_meV_per_atom": 4, "magnetic_order": "none"}, "notes_on_the_results": {"notes": ["Every transition is moved up by 0.79 eV, which makes the least direct gap 2.31 eV, as in HSE06. The band gap in HSE06 is 2.25 eV, and without phonons nothing is absorbed between the two.", "The transition across r²SCAN+rVV10's least direct gap, at a point near k = (0, 0.62, 0), is weak: its Kane energy 2|p|²/m is 0.20 eV, as a mean over polarisations. The first transition at that point whose mean Kane energy is 1 eV or more lies 2.24 eV higher.", "Some polarisation reaches 1 per μm at 2.31 eV, and at 2.49 eV all of them do, a spread of 0.19 eV. The first polarisation lies along a and the last nearly perpendicular to the ab plane, 88° apart.", "Up to 9 eV, the mean ε₂, smoothed, has peaks of 1.9 at 2.8 eV, 7.6 at 7.0 eV and 7.3 at 7.8 eV.", "The mean index rises by 0.2233 from 656 to 486 nm, for an Abbe number of 7.2, which doesn't count, since the crystal absorbs at or near those wavelengths.", "Sunlight (AM1.5G) offers 9.8 mA/cm² above the band gap of 2.25 eV, of which a film 500 nm thick on a mirror, with no reflection at its front, absorbs 8.3 by direct transitions. With only the radiative loss of a perfect absorber with that gap, a film's efficiency would be 14.9%."]}, "run_times": {"this_property": ["HSE06 single point with band energies (19 atoms, 36 k-points, bands at 5 k-points): 37 s on 32 vCPUs (AMD EPYC).", "r²SCAN+rVV10 single point with independent-particle optics (19 atoms, 36 k-points, 102 empty bands): 21 min on 4 vCPUs (AMD EPYC).", "r²SCAN+rVV10 single point with independent-particle optics (19 atoms, 36 k-points, 1 k-point for the optics, 49 empty bands): 21 s on 16 vCPUs (AMD EPYC).", "Together these used 1.8 vCPU-hours."]}}